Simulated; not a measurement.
{"formula": "Mg30ZnCoO32", "space_group": "P4/mmm", "property": "refractive index and optical absorption", "method": {"name": "r²SCAN+U by independent particles, moved to HSE06's gap, without excitons, local fields, phonons or spin–orbit coupling", "program": "dft", "known_error": "We have no test on magnets, and in our tests on 54 other crystals with direct gaps over 1.2 eV, it missed the refractive index measured below the gap by 3% on average."}, "notes": ["In a magnet one shift for all transitions is crude, and those within an ion's own shell, which colour many such crystals, are missing.", "The onsets share the error of HSE06's gap. In our tests on 44 magnetic insulators of 3d metals, HSE06 missed the measured gap, mostly an edge of absorption, by 0.7 eV on average, and was usually too wide.", "The remaining notes are on the crystal's structure and ground state.", "In our tests on oxides, the gap in r²SCAN with a U missed measured ones by 0.5 eV on average, and was about as often too wide as too narrow.", "r²SCAN+U can choose the wrong magnetic order, or give one to a crystal that really has none."], "caution": "The crystal's structure or ground state is in some doubt; see the notes after the results.", "structure": {"cell": {"a": 8.417, "c": 8.417}, "sites": [["Mg", "1a", 0, 0, 0], ["Mg", "1c", 0.5, 0.5, 0], ["Mg", "2e", 0, 0.5, 0.5], ["Mg", "2f", 0, 0.5, 0], ["Mg", "4j", 0.25, 0.25, 0], ["Mg", "4k", 0.25, 0.25, 0.5], ["Mg", "8s", 0.25, 0, 0.2501], ["Mg", "8t", 0.25, 0.5, 0.2501], ["Zn", "1b", 0, 0, 0.5], ["Co", "1d", 0.5, 0.5, 0.5], ["O", "2g", 0, 0, 0.2471], ["O", "2h", 0.5, 0.5, 0.247], ["O", "4i", 0, 0.5, 0.2497], ["O", "4l", 0.2501, 0, 0], ["O", "4m", 0.2526, 0, 0.5], ["O", "4n", 0.2499, 0.5, 0], ["O", "4o", 0.2473, 0.5, 0.5], ["O", "8r", 0.25, 0.25, 0.2504]], "relaxed_in": "r²SCAN+U (U = 2.3 eV on Co)", "starting_structure": "a calculated one from the Materials Project"}, "values": {"refractive_index_at_long_wavelengths": 1.7, "electronic_permittivity": 2.9, "refractive_index_at_589_nm": 1.72, "birefringence_at_long_wavelengths": 0.0, "birefringence_at_589_nm": 0.0, "abbe_number": 65, "onset_of_direct_absorption_at_1_per_μm_eV": 6.39, "onset_above_band_gap_eV": 1.66, "onset_of_direct_absorption_at_10_per_μm_eV": 6.77, "direct_absorption_at_589_nm_per_μm": 0, "efficiency_of_an_ideal_solar_cell_0.5_μm_thick_by_direct_absorption_percent": 0.0}, "ground_state": {"method": "r²SCAN+U", "program": "dft", "energy_above_hull_meV_per_atom": 3, "magnetic_order": "ferromagnetic", "kind_of_order_is_decided_in_this_method": false}, "notes_on_the_results": {"notes": ["Every transition is moved up by 1.09 eV, which makes the least direct gap 4.74 eV, as in HSE06. That is also its band gap, to within 0.02 eV. The calculated cell is nearly 32 copies of a smaller one, whose bands it folds together, so the least direct gap here may be an indirect gap of that smaller cell.", "The transition across r²SCAN+U's least direct gap, at Z in this cell's folded zone, is forbidden or nearly so: its Kane energy 2|p|²/m is under 0.01 eV. The first transition at that point whose mean Kane energy is 1 eV or more lies 2.30 eV higher.", "Direct absorption that is under 1 per μm, but can still matter in a thick piece, begins at the least direct gap of 4.74 eV.", "Some polarisation reaches 1 per μm at 5.85 eV, and each has done so by 6.32 eV. But they don't all reach it at once until 6.50 eV. By axis, it is first reached at 6.35 eV across c and 5.89 eV along c.", "Up to 12 eV, the mean ε₂, smoothed by 0.1 eV, has a peak of 3.0 at 11.0 eV.", "The remaining notes are on the crystal's structure and ground state.", "The magnetic order is undecided, since the lowest states are too close to rank with confidence. The spins lie 8.4 Å or more apart and hardly couple, so they would be paramagnetic at all but the lowest temperatures."]}, "run_times": {"this_property": ["HSE06 single point with band energies (64 atoms, 12 k-points, bands at 4 k-points, spin-polarised): 2.6 min on 32 vCPUs (Intel Xeon).", "r²SCAN+U single point with independent-particle optics (64 atoms, 96 k-points, 48-point k-mesh for the optics, 416 bands, k·p interpolation between the k-points, spin-polarised): 3.9 min on 16 vCPUs (Intel Xeon).", "r²SCAN+U single point with independent-particle optics (64 atoms, 96 k-points, 1 k-point for the optics, 100 empty bands, spin-polarised): 5.4 min on 16 vCPUs (AMD EPYC).", "Together these used 3.9 vCPU-hours."]}}